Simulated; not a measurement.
{"formula": "C16H22O2", "space_group": "P-1", "property": "effective masses", "method": {"name": "r²SCAN+rVV10 without spin–orbit coupling or phonons, as the bare bands' conductivity masses, averaged over each edge's carriers at 300 K", "program": "The DFT code and BoltzTraP2 26.3.1"}, "notes": ["A carrier's mass is the harmonic mean over directions.", "The distance to the next band is the least at one k-point, among the states within 0.1 eV of the edge.", "A density-of-states mass gives the effective density of states at 300 K, and can lie under the conductivity mass where a band isn't parabolic.", "Values are capped at 50 mₑ. A heavier mass is only rough, and the interpolation's noise can make it far too light.", "Coordinates of k are in the reciprocal axes of the conventional cell.", "The remaining notes are on the crystal's structure and ground state.", "In a crystal of molecules, the gap in r²SCAN+rVV10 was typically 35 to 45% narrower than by G₀W₀ in our tests."], "values": {"electron_mass_mₑ": 8.7, "electron_masses_by_direction_mₑ": {"along b": 3.4, "at 10° from the normal to the ab plane": 26, "at 12° from a": "over 50"}, "electron_density_of_states_mass_mₑ": 9.4, "effective_density_of_conduction_states_at_300_K_per_cm3": 7.2e+20, "conduction_bottom_at": "zone-boundary point k = (0.5, 0, 0.5)", "distance_to_the_next_conduction_band_eV": 0.04, "hole_mass_mₑ": "over 50", "hole_masses_by_direction_mₑ": {"at 12° from [10−1]": 35, "at 20° from the normal to the ac plane": "over 50", "at 12° from [111]": "over 50"}, "hole_density_of_states_mass_mₑ": 16, "effective_density_of_valence_states_at_300_K_per_cm3": 1.6e+21, "valence_top_at": "near k = (0.21, −0.16, 0.24)", "distance_to_the_next_valence_band_eV": 0.08}, "structure": {"cell": {"a": 7.568, "b": 8.437, "c": 10.444, "alpha": 86.79, "beta": 85.58, "gamma": 82.63}, "sites": [["C", "2i", 0.0012, 0.2469, 0.3135], ["C", "2i", 0.0285, 0.1325, 0.4289], ["C", "2i", 0.0913, 0.9678, 0.6057], ["C", "2i", 0.1263, 0.109, 0.5376], ["C", "2i", 0.1417, 0.8607, 0.7239], ["C", "2i", 0.1515, 0.5899, 0.0971], ["C", "2i", 0.2454, 0.2243, 0.5759], ["C", "2i", 0.2649, 0.7237, 0.1336], ["C", "2i", 0.2833, 0.7338, 0.277], ["C", "2i", 0.2985, 0.2269, 0.96], ["C", "2i", 0.329, 0.7709, 0.72], ["C", "2i", 0.3258, 0.5049, 0.0395], ["C", "2i", 0.3604, 0.5791, 0.3447], ["C", "2i", 0.3977, 0.3643, 0.9805], ["C", "2i", 0.4225, 0.6307, 0.0586], ["C", "2i", 0.4768, 0.8749, 0.7282], ["H", "2i", -0.0086, 1.0001, 0.8495], ["H", "2i", 0.0515, 0.6288, 0.6675], ["H", "2i", 0.058, 0.6357, 0.0252], ["H", "2i", 0.1156, 0.2459, 0.2429], ["H", "2i", 0.0791, 0.5301, 0.1764], ["H", "2i", 0.176, 0.3464, 0.5734], ["H", "2i", 0.151, 0.7758, 0.3211], ["H", "2i", 0.1869, 0.8839, -0.0035], ["H", "2i", 0.1977, 0.2095, 0.0382], ["H", "2i", 0.2884, 0.1948, 0.6725], ["H", "2i", 0.2286, 0.2447, 0.8715], ["H", "2i", 0.2856, 0.48, 0.3296], ["H", "2i", 0.3326, 0.6801, 0.7995], ["H", "2i", 0.3649, 0.2255, 0.5101], ["H", "2i", 0.35, 0.7065, 0.6309], ["H", "2i", 0.367, 0.8281, 0.2882], ["H", "2i", 0.3892, 0.116, 0.9532], ["H", "2i", 0.357, 0.5929, 0.4482], ["H", "2i", 0.4574, 0.9428, 0.8151], ["H", "2i", 0.3939, 0.1987, 0.2694], ["H", "2i", 0.4838, 0.9594, 0.6453], ["H", "2i", 0.4989, 0.5443, 0.3101], ["O", "2i", 0.1074, 0.9322, 0.8442], ["O", "2i", 0.207, 0.8824, 0.0884]], "relaxed_in": "r²SCAN+rVV10", "starting_structure": "a measured one from the Crystallography Open Database"}, "ground_state": {"method": "r²SCAN+rVV10", "program": "dft", "energy_above_hull_meV_per_atom": 155, "magnetic_order": "none"}, "notes_on_the_results": {"notes": ["Electrons, whose edge lies at the zone-boundary point k = (0.5, 0, 0.5): 3.37 mₑ along b, 26.2 at 10° from the normal to the ab plane and 90 at 12° from a, with a harmonic mean of 8.66. Their density-of-states mass, with all bands and valleys, is 9.38 mₑ. At the edge's own wavevector, the next band lies 0.21 eV higher. Among the states within 0.1 eV of the edge, that vertical distance falls to about 0.04 eV.", "The valence band comes within 0.02 eV of its top at the zone-boundary point k = (0.5, 0, 0.5) too.", "Holes, whose edge lies at a point near k = (0.21, −0.16, 0.24): 35.2 mₑ at 12° from [10−1], 66 at 20° from the normal to the ac plane and 130 at 12° from [111], with a harmonic mean of 58. Their band comes within 0.02 eV of that edge at the zone-boundary point k = (0.5, 0, 0.5), where the gap counts as direct. Their density-of-states mass, with all bands and valleys, is 15.8 mₑ. At the edge's own wavevector, the next band lies 0.13 eV lower. Among the states within 0.1 eV of the edge, that vertical distance falls to about 0.08 eV.", "The remaining notes are on the crystal's structure and ground state.", "Its volume ends 6% smaller than in the measured structure from which it began. The calculation leaves out thermal and zero-point expansion."], "on_the_method": {"known_error": "We have no test on crystals of molecules or on bands as narrow as its electrons' and holes', whose masses depend strongly on the functional, and whose real carriers often hop as small polarons."}}, "run_times": {"this_property": ["r²SCAN+rVV10 single point with band energies, 5 runs (80 atoms, 18 k-points): from 11 s (bands at 1 k-point) to 2.4 min (bands at 320 k-points) on 16 vCPUs (Intel Xeon), summing to 5.2 min.", "BoltzTraP2, band interpolation and Boltzmann transport (80 atoms, 7 bands, 306 irreducible k-points): 2 s on 4 vCPUs (AMD EPYC).", "Together these used 83 vCPU-minutes."]}}